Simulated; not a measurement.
{"formula": "Y3Pd2In2", "space_group": "Cmmm", "property": "orbital make-up of the electronic states", "method": {"name": "r²SCAN, with Löwdin's projections of the states", "program": "our DFT code", "known_error": "In our tests on 61 crystals, our DFT code and VASP agreed within 0.05 eV on a centre and 1 point on a share nine times in ten, but another choice of orbitals often changes a share by 10 to 60% of itself, and typically moves a centre by 0.1 eV, or by 0.3 for an early metal's d and 0.7 for a metal's p."}, "notes": ["Our DFT code projects the states on free atoms' orbitals, made orthogonal by Löwdin's method, and our own script averages over energy, so counts and shares are approximate.", "A shell's centre is the mean energy of the middle 80% of its filled states, over all its element's atoms, and its marks are the means around their 10% and 90% points. Its count includes its share of the bonds, so a formally empty shell has one too.", "Energies are from the Fermi level, and states are counted down to −12 eV, or −17 for Y 4d, In 5s and In 5p. A shell may have gaps between its marks, so its centre is a mean and needn't be a level. Weight in a distant band can pull a mark far out, and the centre too.", "Densities of states are of both spins, and are converged to about 5%, except beside narrow peaks and in dips. Those at the Fermi level are averaged over about 0.1 eV, so beside a steep edge they take in its tail.", "The rest of the states lies in shells that aren't named, such as most elements' outer s, or in no orbital, as between the atoms. Most metals' empty p shells aren't projected on, so their neighbours' counts and shares take in part of that weight.", "The d shell of Y is wide enough to take in part of the neighbours' states, so its weight in the filled states and at the Fermi level can be too high.", "These states are calculated without spin–orbit coupling, which would split In 5p."], "caution": "The crystal's structure or ground state is in some doubt; see the notes after the results.", "structure": {"cell": {"a": 3.998, "b": 22.638, "c": 3.678}, "sites": [["Y", "2a", 0, 0, 0], ["Y", "4i", 0, 0.1701, 0], ["Pd", "4j", 0, 0.2905, 0.5], ["In", "4j", 0, 0.4163, 0.5]], "relaxed_in": "r²SCAN", "starting_structure": "a calculated one from the Alexandria database"}, "values": {"filled_shells": {"Y 4d": {"electrons_per_atom": 2.0, "centre_eV": -2.21, "lower_mark_eV": -5.1, "upper_mark_eV": -0.3}, "Pd 4d": {"electrons_per_atom": 9.3, "centre_eV": -3.42, "lower_mark_eV": -4.4, "upper_mark_eV": -2.2}, "In 5s": {"electrons_per_atom": 1.2, "centre_eV": -5.73, "lower_mark_eV": -7.1, "upper_mark_eV": -2.7}, "In 5p": {"electrons_per_atom": 2.3, "centre_eV": -2.05, "lower_mark_eV": -5.0, "upper_mark_eV": -0.5}}, "states_at_the_fermi_level_per_eV_per_atom": 0.49, "mean_states_per_eV_per_atom_in_ranges_from_the_fermi_level": {"−1.5 to 0 eV": 0.52, "−0.3 to 0 eV": 0.52, "0 to 0.3 eV": 0.53, "0 to 1.5 eV": 0.66}, "shares_at_the_fermi_level_percent": {"Y 4d": 59, "In 5p": 20, "Pd 4d": 6, "In 5s": 2, "the rest": 13}, "states_at_the_fermi_level_per_eV_per_atom_of_its_element": {"Y 4d": 0.67, "Pd 4d": 0.11, "In 5s": 0.033, "In 5p": 0.35}}, "ground_state": {"method": "r²SCAN", "program": "our DFT code", "energy_above_hull_meV_per_atom": 51, "magnetic_order": "ferromagnetic", "kind_of_order_is_decided_in_this_method": false}, "notes_on_the_results": {"notes": ["Within 1.5 eV of the Fermi level the density of states, per eV and atom and averaged over about 0.1 eV, is highest (0.94) at the upper end of that range. Within 1.5 eV of the Fermi level it is lowest (0.47) at −1.25 eV.", "The remaining notes are on the crystal's structure and ground state.", "The magnetic order is undecided, since the lowest states are too close to rank with confidence. DFT often gives a metal weak moments that the real one lacks, so this one's may not be real."]}, "run_times": {"this_property": ["Our DFT code, r²SCAN single point with density of states (7 atoms, 810 k-points, 5,202-point k-mesh for the density of states, spin-polarised): 1.8 min on 16 vCPUs (AMD EPYC)."]}}